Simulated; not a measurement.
{"formula": "La3HfSe6", "space_group": "Pnnm", "property": "band gap", "method": {"name": "HSE06, without phonons or spin–orbit coupling", "program": "dft", "known_error": "In our tests HSE06 closed several narrow gaps, of up to 0.3 eV, and an optical one of 0.75 eV. A zero can also be false where the real crystal has a lower symmetry."}, "notes": ["The calculation keeps the crystal's symmetry, so it could miss a gap that needs orbitals or charges to order, or atoms to pair."], "structure": {"cell": {"a": 14.58, "b": 17.594, "c": 4.075}, "sites": [["La", "4g", 0.2413, 0.1007, 0], ["La", "4g", 0.3191, 0.8484, 0], ["La", "4g", 0.4498, 0.284, 0], ["Hf", "2a", 0, 0, 0], ["Hf", "2c", 0, 0.5, 0], ["Se", "4g", 0.1001, 0.2439, 0], ["Se", "4g", 0.126, 0.8976, 0], ["Se", "4g", 0.1814, 0.4801, 0], ["Se", "4g", 0.1855, 0.7117, 0], ["Se", "4g", 0.4139, 0.5745, 0], ["Se", "4g", 0.4778, 0.1008, 0]], "relaxed_in": "r²SCAN+rVV10", "starting_structure": "a guess, made by putting other elements into another crystal's structure, and relaxing or resizing it with learned potentials"}, "values": {"band_gap_eV": 0.0}, "ground_state": {"method": "r²SCAN+rVV10", "program": "dft", "energy_above_hull_meV_per_atom": 0, "band_gap_eV": 0.0, "band_gap_with_spin_orbit_eV": 0.0, "magnetic_order": "none"}, "notes_on_the_results": {"notes": ["The remaining notes are on the crystal's structure and ground state.", "The ground state's Fermi level lies about 1.2 eV above a gap of about 0.4 eV, with 4 electrons between them for every 40 atoms."]}, "run_times": {"this_property": ["HSE06 single point with band energies (40 atoms, 6 k-points, bands at 10 k-points): 1.8 min on 32 vCPUs (Intel Xeon)."]}}